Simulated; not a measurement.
{"formula": "C16H20FeN14S2", "space_group": "P-1", "property": "Seebeck coefficient against doping and temperature", "of": {"carriers": "holes"}, "method": {"name": "Boltzmann equation at a constant relaxation time, on r²SCAN's bands with spin–orbit coupling and without rVV10", "program": "The DFT code and BoltzTraP2 26.3.1", "known_error": "In our only tests with gaps over 1 eV in r²SCAN, on three oxides and TiCoSb, whose gaps reach 2.2 eV, it fell short of all 14 measured coefficients, typically by a third. Our checks add no k-points between the lines that a note describes, so a value can occasionally be off by several times what they show, above all where many bands cross near an edge, as in a supercell."}, "notes": ["Each mass is that of one parabolic band with as many holes and the same conductivity or Seebeck coefficient.", "The values without an axis are for grains of all orientations side by side. In so low a symmetry the axes are the conductivity's principal ones, which are found anew at each doping and temperature.", "While one sign of carrier conducts, the coefficient depends on how the relaxation time changes with energy, and not on its length. The second set of values has scattering in proportion to the density of states, which in doped crystals missed measurements by more, nearly always falling short, and sometimes had the wrong sign.", "Doping only moves the Fermi level in the static crystal's bands, which is crude at 10²¹ per cm³. Phonon drag and polarons are left out, and whether the crystal can be so doped or so heated isn't calculated.", "The remaining notes are on the crystal's structure and ground state.", "The gap in r²SCAN+rVV10 is typically 20 to 30% too narrow, by our tests."], "caution": "Some of these results are doubtful; see the notes after them.", "structure": {"cell": {"a": 7.714, "b": 8.412, "c": 9.504, "alpha": 76.1, "beta": 70.48, "gamma": 63.5}, "sites": [["Fe", "1a", 0, 0, 0], ["C", "2i", 0.1286, 0.31, 0.8893], ["C", "2i", 0.1574, 0.0232, 0.248], ["C", "2i", 0.1744, 0.1722, 0.7118], ["C", "2i", 0.2258, 0.5021, 0.4166], ["C", "2i", 0.3252, 0.6871, 0.8453], ["C", "2i", 0.3519, 0.3393, 0.5037], ["C", "2i", 0.354, 0.5569, 0.2701], ["C", "2i", 0.4479, 0.7889, 0.9538], ["N", "2i", 0.0831, 0.0327, 0.1547], ["N", "2i", 0.0997, 0.1746, 0.86], ["N", "2i", 0.2144, 0.391, 0.7681], ["N", "2i", 0.2426, 0.3013, 0.6563], ["N", "2i", 0.2717, 0.8144, 0.9305], ["N", "2i", 0.3962, 0.3464, 0.1103], ["N", "2i", 0.4774, 0.4095, 0.1786], ["H", "2i", 0.0915, 0.3448, 1.0008], ["H", "2i", 0.1173, 0.4712, 0.391], ["H", "2i", 0.1443, 0.6164, 0.4826], ["H", "2i", 0.1775, 0.0834, 0.6449], ["H", "2i", 0.2289, 0.6605, 0.8025], ["H", "2i", 0.2584, 0.6653, 0.2055], ["H", "2i", 0.4078, 0.2204, 0.4473], ["H", "2i", 0.4568, 0.6017, 0.288], ["H", "2i", 0.4817, 0.3539, 0.5122], ["H", "2i", 0.4587, 0.8694, 0.0206], ["S", "2i", 0.2678, 1.0018, 0.3738]], "relaxed_in": "r²SCAN+rVV10", "starting_structure": "a measured one from the Crystallography Open Database"}, "values": {"net_doping_per_cm3": [1e+18, 1e+19, 1e+20, 1e+21], "seebeck_coefficient_microvolt_per_K": {"300 K": [741, 543, 344, 138], "600 K": [784, 586, 387, 187], "900 K": [812, 613, 415, 216]}, "seebeck_coefficient_with_scattering_by_density_of_states_microvolt_per_K": {"300 K": [733, 535, 336, 131], "600 K": [794, 596, 398, 202], "900 K": [834, 636, 438, 242]}, "seebeck_coefficient_by_axis_microvolt_per_K": {"best conducting": {"300 K": [749, 550, 351, 150], "600 K": [779, 580, 381, 178], "900 K": [788, 590, 391, 186]}, "second": {"300 K": [727, 529, 329, 118], "600 K": [792, 594, 395, 204], "900 K": [858, 660, 463, 274]}, "third": {"300 K": [732, 533, 333, 122], "600 K": [801, 602, 404, 207], "900 K": [820, 622, 423, 218]}}, "conductivity_over_relaxation_time_1e18_per_ohm_m_s": {"300 K": [5.1e-05, 0.00051, 0.005, 0.041], "600 K": [2.8e-05, 0.00028, 0.0028, 0.025], "900 K": [2.2e-05, 0.00022, 0.0022, 0.02]}, "conductivity_over_relaxation_time_by_axis_1e18_per_ohm_m_s": {"best conducting": {"300 K": [9.6e-05, 0.00096, 0.0094, 0.078], "600 K": [5.5e-05, 0.00055, 0.0054, 0.049], "900 K": [3.9e-05, 0.00039, 0.0039, 0.035]}, "second": {"300 K": [4.1e-05, 0.00041, 0.004, 0.031], "600 K": [2.1e-05, 0.00021, 0.0021, 0.018], "900 K": [1.8e-05, 0.00018, 0.0018, 0.018]}, "third": {"300 K": [1.7e-05, 0.00017, 0.0017, 0.013], "600 K": [9.4e-06, 9.4e-05, 0.00093, 0.0082], "900 K": [7.8e-06, 7.8e-05, 0.00077, 0.0071]}}, "fermi_level_below_the_valence_band_top_eV": {"300 K": [-0.21, -0.15, -0.09, -0.02], "600 K": [-0.43, -0.31, -0.19, -0.07], "900 K": [-0.66, -0.48, -0.3, -0.12]}, "conductivity_mass_in_electron_masses": {"300 K": [550, 550, 560, 690], "600 K": [990, 990, 1000, 1100], "900 K": [1300, 1300, 1300, 1400]}, "seebeck_mass_in_electron_masses": {"300 K": [6.8, 6.8, 6.7, 5.5], "600 K": [4.8, 4.8, 4.7, 4.3], "900 K": [3.9, 3.9, 3.9, 3.7]}, "highest_power_factor_over_relaxation_time_1e10_W_per_m_K2_s": {"300 K": 0.093, "600 K": 0.088, "900 K": 0.093}, "doping_at_that_power_factor_per_cm3": {"300 K": 5e+20, "600 K": 9e+20, "900 K": 1e+21}, "seebeck_coefficient_at_that_power_factor_microvolt_per_K": {"300 K": 201, "600 K": 197, "900 K": 216}, "gap_of_these_bands_eV": 2.7}, "ground_state": {"method": "r²SCAN+rVV10", "program": "dft", "energy_above_hull_meV_per_atom": 214, "magnetic_order": "none"}, "notes_on_the_results": {"notes": ["The holes are so heavy that they may hop rather than move in bands, which the calculation assumes.", "The bands have a gap of 2.70 eV, against a gap of 2.72 eV without spin–orbit coupling.", "Within 0.3 eV of their top, the valence bands have maxima at the zone-boundary point k = (0.5, 0, 0) (one valley), at the zone-boundary point k = (0, 0.5, 0) (one valley, 0.07 eV lower) and at the zone-boundary point k = (0.5, 0.5, 0) (one valley, 0.22 eV lower). Here k is in the reciprocal axes of the conventional cell. Valleys with a barrier of under 15 meV between them count as one. Where two bands cross, the interpolation can make the crossing look like a valley.", "The sums count the calculated bands' states within 1.2 eV of the band edges, with BoltzTraP2's limit on the Fermi function's argument (fd._FD_XMAX) set to 60. For the second set, our script finds the mean squared velocity at each energy in bins of 0.005 meV, on up to eight randomly shifted k-meshes.", "BoltzTraP2 interpolated the bands from 322 k-points that symmetry leaves distinct, and misses further points near the edges by about 1 meV. The crystal's lattice planes lie up to 8.9 Å apart, so each k-point near a band edge was put on a line of 16 across the zone, at right angles to those planes. As a check, the sums were repeated with lines of half as many, and with a Fourier series that is smoother from one line to the next, each time with other random shifts. That changes the given tables of Seebeck coefficients and conductivities by 1% or less, with a coefficient's size taken as at least 86 μV/K and at most 500.", "The highest power factor is sought among the dopings of 10¹⁷ to 10²¹ per cm³ that give the coefficient the carriers' own sign, and leave the Fermi level within 0.5 eV of the gap. At 900 K it is still rising at one of those limits.", "The remaining notes are on the crystal's structure and ground state.", "Its volume ends 9% smaller than in the measured structure from which it began. The calculation leaves out thermal and zero-point expansion.", "An atom of Fe has a shortest bond of 1.91 Å, against 2.11 in the starting structure. So it may have ended in a lower spin state than the real crystal's, and then the structure, moments and gap aren't the real one's."]}, "run_times": {"this_property": ["r²SCAN single point, 2 runs (53 atoms): 8 s (18 k-points) and 22 s (80 k-points) on 16 vCPUs (AMD EPYC).", "r²SCAN single point with band energies, 2 runs (53 atoms, 18 k-points): 21 s (bands at 29 k-points) and 28 s (bands at 94 k-points) on 16 vCPUs (AMD EPYC).", "r²SCAN+SOC single point with band energies, 2 runs (53 atoms, 18 k-points): 65 s (bands at 42 k-points) and 91 s (bands at 40 k-points) on 16 vCPUs (Intel Xeon).", "r²SCAN+SOC single point with band energies, 2 runs (53 atoms, 18 k-points, bands at 143 k-points): 1.9 to 3.5 min each on 16 vCPUs (Intel Xeon).", "BoltzTraP2, band interpolation and Boltzmann transport, 3 runs (53 atoms, 12 bands): from 9 s (162 irreducible k-points) to 15 s (322 irreducible k-points) on 4 vCPUs (AMD EPYC), summing to 38 s.", "BoltzTraP2, band interpolation and search for valleys (53 atoms, 12 bands, 42 irreducible k-points): 2 s on 4 vCPUs (Intel Xeon).", "Together these used 2.5 vCPU-hours."]}}